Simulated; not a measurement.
{"formula": "BaCr2S3", "space_group": "Cmcm", "property": "phonon spectrum", "method": {"name": "harmonic phonons by finite displacements in r²SCAN", "program": "Our DFT code for the forces and phonopy 4.13 for the interpolation, with our own scripts for the force constants and sums", "known_error": "In our tests of r²SCAN, 11 of 136 crystals with a measured structure had an imaginary mode, and in 7 crystals whose lowest mode was at 20i to 73i cm⁻¹, VASP's lay within 9 cm⁻¹ of it."}, "notes": ["The force constants are from frozen waves at 8 distinct wavevectors, on a superlattice that is at least 10 Å across. The softest waves were calculated again with more k-points.", "Its magnetic state has less symmetry than its space group, as has any distortion that comes with it, which can split modes, and where it makes two kinds of one named point, the softer is listed.", "The electrons are smeared by 0.15 eV, which weakens any anomaly that comes from the Fermi surface.", "The zone's boundary is listed only where a wave doubles the cell.", "r²SCAN can invent an imaginary mode in a magnetic metal: in our test it gave a stable ferromagnet (hcp Co) a large one, in two programs.", "The k-points can move a metal's low modes far: in our tests a denser mesh raised one by half in one metal, and made a large imaginary one real in another.", "The dispersion's lines are in the reciprocal axes of the conventional cell, and run from Γ up to the wave that doubles the primitive cell. A point with * is interpolated, which is least sure for the lowest branches, and can make a real mode imaginary. The moments make some equivalent directions unlike. Each line is only one of those, and its indices don't say which.", "A negative frequency is an imaginary one.", "Wavevectors q are in the reciprocal axes of the conventional cell. After ≡ comes the shortest equivalent one.", "The remaining notes are on the crystal's structure and ground state.", "Without a U, r²SCAN can turn an insulating sulfide or selenide with moments into a metal, as r²SCAN did GaV₄S₈ in our tests, though most such metals had no gap in HSE06 either.", "r²SCAN can give a metal moments that are too large, or that the real one lacks, and can choose the wrong order.", "r²SCAN's large moments on Cr made several metals' volumes over 5% too large in our tests.", "r²SCAN puts the magnetic metals Cr, Fe and Co too low in energy beside many of their compounds, so this crystal's energy above the hull may be too high."], "caution": "Some of these results are doubtful; see the notes after them.", "values": {"has_imaginary_modes": null, "highest_frequency_cm-1": 412, "optical_frequencies_at_gamma_cm-1": [41, 60, 62, 74, 76, 76, 78, 80, 85, 97, 122, 135, 135, 136, 143, 147, 192, 197, 199, 201, 220, 265, 295, 313, 320, 324, 329, 332, 340, 373, 381, 400, 400], "frequencies_at_zone_boundary_cm-1": {"q = (1, 0, 0) ≡ (0, 1, 0)": [-6, 42, 52, 58, 59, 60, 65, 69, 71, 77, 93, 96, 99, 127, 142, 144, 144, 147, 155, 186, 189, 191, 199, 206, 269, 284, 296, 314, 324, 327, 333, 352, 366, 386, 394, 412], "q = (1/2, 1/2, 0)": [22, 45, 49, 49, 53, 54, 68, 77, 82, 83, 85, 88, 102, 108, 117, 139, 144, 150, 152, 188, 189, 197, 202, 225, 261, 290, 296, 314, 324, 327, 333, 357, 375, 375, 396, 408], "q = (1, 0, 1/2)": [35, 35, 43, 43, 66, 66, 78, 78, 94, 94, 97, 97, 124, 124, 139, 139, 140, 140, 156, 156, 164, 164, 251, 251, 256, 256, 301, 301, 324, 324, 345, 345, 379, 379, 397, 397], "q = (1/2, 1/2, 1/2)": [38, 38, 56, 56, 60, 60, 75, 75, 85, 85, 103, 103, 109, 109, 132, 132, 149, 149, 156, 156, 167, 167, 248, 248, 267, 267, 303, 303, 322, 322, 350, 350, 384, 384, 391, 391], "q = (0, 0, 1/2)": [49, 49, 56, 56, 62, 62, 66, 66, 78, 78, 84, 84, 124, 124, 141, 141, 149, 149, 153, 153, 157, 157, 257, 257, 263, 263, 301, 301, 322, 322, 357, 357, 377, 377, 391, 391]}, "dispersion_cm-1": {"(ζ, 0, 0)": {"ζ = 0": [0, 0, 0, 41, 60, 62, 74, 76, 76, 78, 80, 85, 97, 122, 135, 135, 136, 143, 147, 192, 197, 199, 201, 220, 265, 295, 313, 320, 324, 329, 332, 340, 373, 381, 400, 400], "ζ = 1/2*": [33, 34, 46, 50, 60, 61, 62, 74, 77, 81, 85, 87, 102, 109, 117, 143, 144, 146, 154, 188, 190, 200, 200, 224, 262, 288, 296, 314, 324, 326, 333, 363, 369, 375, 394, 410], "ζ = 1": [-6, 42, 52, 58, 59, 60, 65, 69, 71, 77, 93, 96, 99, 127, 142, 144, 144, 147, 155, 186, 189, 191, 199, 206, 269, 284, 296, 314, 324, 327, 333, 352, 366, 386, 394, 412]}, "(0, ζ, 0)": {"ζ = 0": [0, 0, 0, 41, 60, 62, 74, 76, 76, 78, 80, 85, 97, 122, 135, 135, 136, 143, 147, 192, 197, 199, 201, 220, 265, 295, 313, 320, 324, 329, 332, 340, 373, 381, 400, 400], "ζ = 1/2*": [18, 33, 37, 54, 56, 62, 64, 73, 77, 80, 85, 90, 98, 125, 137, 139, 143, 145, 147, 189, 193, 194, 200, 214, 266, 296, 302, 313, 324, 328, 333, 346, 368, 386, 397, 406], "ζ = 1": [-6, 42, 52, 58, 59, 60, 65, 69, 71, 77, 93, 96, 99, 127, 142, 144, 144, 147, 155, 186, 189, 191, 199, 206, 269, 284, 296, 314, 324, 327, 333, 352, 366, 386, 394, 412]}, "(0, 0, ζ)": {"ζ = 0": [0, 0, 0, 41, 60, 62, 74, 76, 76, 78, 80, 85, 97, 122, 135, 135, 136, 143, 147, 192, 197, 199, 201, 220, 265, 295, 313, 320, 324, 329, 332, 340, 373, 381, 400, 400], "ζ = 1/4*": [32, 35, 35, 58, 60, 64, 72, 75, 75, 84, 84, 86, 101, 123, 131, 131, 142, 146, 151, 172, 180, 185, 225, 242, 263, 282, 308, 313, 323, 324, 337, 355, 370, 385, 394, 396], "ζ = 1/2": [49, 49, 56, 56, 62, 62, 66, 66, 78, 78, 84, 84, 124, 124, 141, 141, 149, 149, 153, 153, 157, 157, 257, 257, 263, 263, 301, 301, 322, 322, 357, 357, 377, 377, 391, 391]}}, "density_of_states": {"bin_width_cm-1": 25, "percent_of_modes": [1, 8, 12, 14, 6, 9, 7, 5, 2, 3, 5, 1, 10, 3, 5, 7, 2], "percent_imaginary": "<0.1"}, "mean_frequency_cm-1": null, "zero_point_energy_meV_per_atom": null, "vibrational_entropy_J_per_K_mol_atoms": null, "isochoric_heat_capacity_J_per_K_mol_atoms": null}, "structure": {"cell": {"a": 8.735, "b": 11.811, "c": 5.278}, "sites": [["Ba", "4c", 0, 0.1955, 0.25], ["Cr", "8e", 0.3539, 0, 0], ["S", "4c", 0, 0.6257, 0.25], ["S", "8g", 0.2127, 0.8796, 0.25]], "relaxed_in": "r²SCAN", "starting_structure": "a calculated one from the Alexandria database"}, "ground_state": {"method": "r²SCAN", "program": "our DFT code", "energy_above_hull_meV_per_atom": 153, "magnetic_order": "antiferromagnetic"}, "notes_on_the_results": {"notes": ["Those differ slightly, which adds to the error of any difference between the runs, and can by itself fail a check.", "It isn't settled whether any mode is imaginary. The lowest calculated mode is 6i cm⁻¹ at the zone-boundary point q = (1, 0, 0) ≡ (0, 1, 0). That mode's stiffness is within the calculation's noise of zero. It has 48% of its kinetic energy on S and 47% on Ba. S moves furthest.", "The sums over the modes don't count as values, since they need every mode to be real, which is in doubt. With every imaginary mode taken as a real one of the same size, the sums over the zone give a mean frequency of 188 cm⁻¹, a zero-point energy of 34.9 meV per atom, and at 298 K an entropy of 34.5 and a heat capacity of 22.8 J/(K·mol of atoms).", "It's calculated as a metal, without LO–TO splitting, so if the real crystal has a gap, the top of each band of modes may be too low.", "The forces are those of its calculated antiferromagnetic order at 0 K.", "The remaining notes are on the crystal's structure and ground state.", "In its magnetic order, a distortion shifts atoms by up to 0.01 Å, which is averaged out in the structure that is given."]}, "run_times": {"this_property": ["Our DFT code, r²SCAN single point, 125 runs (spin-polarised): from 64 s (24 atoms, 240 k-points) to 9.2 min (48 atoms, 120 k-points) on 16 vCPUs, summing to 7.9 h.", "Our DFT code, r²SCAN single point (48 atoms, 120 k-points, spin-polarised): 44 min on 16 vCPUs (Intel Xeon).", "phonopy, phonon spectrum and thermal properties from given force constants (12 atoms): 2 s on 4 vCPUs (Intel Xeon).", "phonopy, phonon density of states from given force constants (12 atoms): 2 s on 4 vCPUs (Intel Xeon).", "phonopy, phonon dispersion from given force constants (12 atoms): 1 s on 4 vCPUs (Intel Xeon).", "Together these used 139 vCPU-hours."]}}